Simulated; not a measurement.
{"formula": "TiVGa2", "space_group": "P4/mmm", "property": "orbital make-up of the electronic states", "method": {"name": "r²SCAN, with Löwdin's projections of the states", "program": "our DFT code", "known_error": "In our tests on 61 crystals, our DFT code and VASP agreed within 0.05 eV on a centre and 1 point on a share nine times in ten, but another choice of orbitals often changes a share by 10 to 60% of itself, and typically moves a centre by 0.1 eV, or by 0.3 for an early metal's d and 0.7 for a metal's p."}, "notes": ["Our DFT code projects the states on free atoms' orbitals, made orthogonal by Löwdin's method, and our own script averages over energy, so counts and shares are approximate.", "A shell's centre is the mean energy of the middle 80% of its filled states, over all its element's atoms, and its marks are the means around their 10% and 90% points. Its count includes its share of the bonds, so a formally empty shell has one too.", "Energies are from the Fermi level, and states are counted down to −17 eV. A shell may have gaps between its marks, so its centre is a mean and needn't be a level. Weight in a distant band can pull a mark far out, and the centre too.", "Densities of states are of both spins, and are converged to about 5%, except beside narrow peaks and in dips. Those at the Fermi level are averaged over about 0.1 eV, so beside a steep edge they take in its tail.", "The rest of the states lies in shells that aren't named, such as most elements' outer s, or in no orbital, as between the atoms. Most metals' empty p shells aren't projected on, so their neighbours' counts and shares take in part of that weight.", "The remaining notes are on the crystal's structure and ground state.", "r²SCAN can give a metal moments that are too large, or that the real one lacks, and can choose the wrong order."], "values": {"filled_shells": {"Ti 3d": {"electrons_per_atom": 3.0, "centre_eV": -1.73, "lower_mark_eV": -4.8, "upper_mark_eV": -0.4}, "V 3d": {"electrons_per_atom": 3.9, "centre_eV": -1.67, "lower_mark_eV": -4.0, "upper_mark_eV": -0.5}, "Ga 4s": {"electrons_per_atom": 1.1, "centre_eV": -7.25, "lower_mark_eV": -10.0, "upper_mark_eV": -3.6}, "Ga 4p": {"electrons_per_atom": 2.4, "centre_eV": -3.6, "lower_mark_eV": -8.1, "upper_mark_eV": -1.3}}, "states_at_the_fermi_level_per_eV_per_atom": 0.39, "mean_states_per_eV_per_atom_in_ranges_from_the_fermi_level": {"−1.5 to 0 eV": 0.7, "−0.3 to 0 eV": 0.46, "0 to 0.3 eV": 0.44, "0 to 1.5 eV": 0.74}, "shares_at_the_fermi_level_percent": {"V 3d": 46, "Ti 3d": 35, "Ga 4p": 13, "Ga 4s": 1, "the rest": 5}, "states_at_the_fermi_level_per_eV_per_atom_of_its_element": {"Ti 3d": 0.55, "V 3d": 0.72, "Ga 4s": 0.006, "Ga 4p": 0.1}}, "structure": {"cell": {"a": 3.877, "c": 3.944}, "sites": [["Ti", "1a", 0, 0, 0], ["V", "1c", 0.5, 0.5, 0], ["Ga", "2e", 0, 0.5, 0.5]], "relaxed_in": "r²SCAN", "starting_structure": "a calculated one from the Alexandria database"}, "ground_state": {"method": "r²SCAN", "program": "our DFT code", "energy_above_hull_meV_per_atom": 3, "magnetic_order": "antiferromagnetic"}, "notes_on_the_results": {"notes": ["Within 1.5 eV of the Fermi level the density of states, per eV and atom and averaged over about 0.1 eV, is highest (1.20) at +1.30 eV. Within 1.5 eV of the Fermi level it is lowest (0.39) at the Fermi level."]}, "run_times": {"this_property": ["Our DFT code, r²SCAN single point with density of states (8 atoms, 405 k-points, 2,601-point k-mesh for the density of states, spin-polarised): 17 s on 16 vCPUs (AMD EPYC)."]}}